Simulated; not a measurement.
{"formula": "C30H24CoN4O14", "space_group": "P-1", "property": "electric field gradients and quadrupole couplings", "method": {"name": "r²SCAN+rVV10", "program": "dft", "known_error": "In our tests on 74 crystals, none a known magnet or with a U, 83 quadrupole couplings lay typically 10% from the measured ones, but small ones can be far off, and in four salts with nearly degenerate d orbitals Fe's Mössbauer splittings were mostly 1.6 to 3 times too large."}, "notes": ["The gradients are for atoms at rest. Vzz is the tensor's principal value of largest size. A coupling is the size of eQVzz/h, for the isotope's tabulated quadrupole moment Q (Stone, IAEA, INDC(NDS)-0833, 2021). A site's number counts its element's sites in the structure's order.", "The gradients are those of the magnetic state, whose order, uneven filling of the orbitals or slight distortion can give a site a gradient or an asymmetry that the structure's symmetry forbids. Where it makes a site's atoms differ, the largest is given. An NQR line leaves out the hyperfine field of that order, which would split it.", "Our tests had no ²H, and no ¹⁴N in a molecule. Where water or a CH₃, NH₃ or NH₄ group turns, a measured coupling is an average, and can be far smaller.", "The remaining notes are on the crystal's structure and ground state.", "Without a U, the gap in r²SCAN+rVV10 of a compound with moments on an open d shell can be several times too narrow.", "r²SCAN+rVV10 can choose the wrong magnetic order, or give one to a crystal that really has none."], "caution": "Some of these results are doubtful; see the notes after them.", "values": {"sites": {"N1": {"Vzz_1e21_V_per_m2": 4.01, "asymmetry": 0.21, "isotope": "14N", "quadrupole_coupling_size_MHz": 1.98, "highest_NQR_line_MHz": 1.59}, "N2": {"Vzz_1e21_V_per_m2": 4.45, "asymmetry": 0.17, "isotope": "14N", "quadrupole_coupling_size_MHz": 2.2, "highest_NQR_line_MHz": 1.74}, "H1": {"Vzz_1e21_V_per_m2": 2.88, "asymmetry": 0.06, "isotope": "2H", "quadrupole_coupling_size_MHz": 0.199, "highest_NQR_line_MHz": 0.152}, "H2": {"Vzz_1e21_V_per_m2": 2.8, "asymmetry": 0.09, "isotope": "2H", "quadrupole_coupling_size_MHz": 0.194, "highest_NQR_line_MHz": 0.15}, "H3": {"Vzz_1e21_V_per_m2": 2.3, "asymmetry": 0.13, "isotope": "2H", "quadrupole_coupling_size_MHz": 0.159, "highest_NQR_line_MHz": 0.125}, "H4": {"Vzz_1e21_V_per_m2": 2.65, "asymmetry": 0.08, "isotope": "2H", "quadrupole_coupling_size_MHz": 0.183, "highest_NQR_line_MHz": 0.141}, "H5": {"Vzz_1e21_V_per_m2": 3.1, "asymmetry": 0.12, "isotope": "2H", "quadrupole_coupling_size_MHz": 0.214, "highest_NQR_line_MHz": 0.167}, "H6": {"Vzz_1e21_V_per_m2": 3.15, "asymmetry": 0.13, "isotope": "2H", "quadrupole_coupling_size_MHz": 0.218, "highest_NQR_line_MHz": 0.17}, "H7": {"Vzz_1e21_V_per_m2": 2.59, "asymmetry": 0.11, "isotope": "2H", "quadrupole_coupling_size_MHz": 0.179, "highest_NQR_line_MHz": 0.139}, "H8": {"Vzz_1e21_V_per_m2": 2.89, "asymmetry": 0.07, "isotope": "2H", "quadrupole_coupling_size_MHz": 0.199, "highest_NQR_line_MHz": 0.153}, "H9": {"Vzz_1e21_V_per_m2": 2.71, "asymmetry": 0.07, "isotope": "2H", "quadrupole_coupling_size_MHz": 0.188, "highest_NQR_line_MHz": 0.144}, "H10": {"Vzz_1e21_V_per_m2": 2.74, "asymmetry": 0.07, "isotope": "2H", "quadrupole_coupling_size_MHz": 0.19, "highest_NQR_line_MHz": 0.146}, "H11": {"Vzz_1e21_V_per_m2": 2.71, "asymmetry": 0.09, "isotope": "2H", "quadrupole_coupling_size_MHz": 0.187, "highest_NQR_line_MHz": 0.145}, "H12": {"Vzz_1e21_V_per_m2": 2.86, "asymmetry": 0.05, "isotope": "2H", "quadrupole_coupling_size_MHz": 0.198, "highest_NQR_line_MHz": 0.151}, "Co": {"Vzz_1e21_V_per_m2": -12.7, "asymmetry": 0.54, "Vzz_axis": "at 89° to its shortest bond (to O)", "isotope": "59Co", "quadrupole_coupling_size_MHz": 129, "highest_NQR_line_MHz": 26.8}, "C1": {"Vzz_1e21_V_per_m2": 2.89, "asymmetry": 0.04}, "C2": {"Vzz_1e21_V_per_m2": 2.76, "asymmetry": 0.18}, "C3": {"Vzz_1e21_V_per_m2": 3.43, "asymmetry": 0.22}, "C4": {"Vzz_1e21_V_per_m2": 2.43, "asymmetry": 0.34}, "C5": {"Vzz_1e21_V_per_m2": 3.44, "asymmetry": 0.78}, "C6": {"Vzz_1e21_V_per_m2": -2.96, "asymmetry": 0.22}, "C7": {"Vzz_1e21_V_per_m2": 2.93, "asymmetry": 0.23}, "C8": {"Vzz_1e21_V_per_m2": -3.27, "asymmetry": 0.28}, "C9": {"Vzz_1e21_V_per_m2": -3.27, "asymmetry": 0.27}, "C10": {"Vzz_1e21_V_per_m2": 2.65, "asymmetry": 0.05}, "C11": {"Vzz_1e21_V_per_m2": 2.63, "asymmetry": 0.35}, "C12": {"Vzz_1e21_V_per_m2": -3.16, "asymmetry": 0.25}, "C13": {"Vzz_1e21_V_per_m2": 3.05, "asymmetry": 0.14}, "C14": {"Vzz_1e21_V_per_m2": 2.85, "asymmetry": 0.19}, "C15": {"Vzz_1e21_V_per_m2": 2.72, "asymmetry": 0.31}, "O1": {"Vzz_1e21_V_per_m2": -11.3, "asymmetry": 0.8, "isotope": "17O", "quadrupole_coupling_size_MHz": 7.02, "highest_NQR_line_MHz": 1.92}, "O2": {"Vzz_1e21_V_per_m2": 12.1, "asymmetry": 0.2, "isotope": "17O", "quadrupole_coupling_size_MHz": 7.5, "highest_NQR_line_MHz": 2.23}, "O3": {"Vzz_1e21_V_per_m2": 25.6, "asymmetry": 0.51, "isotope": "17O", "quadrupole_coupling_size_MHz": 15.8, "highest_NQR_line_MHz": 4.54}, "O4": {"Vzz_1e21_V_per_m2": -12.5, "asymmetry": 0.52, "isotope": "17O", "quadrupole_coupling_size_MHz": 7.72, "highest_NQR_line_MHz": 2.21}, "O5": {"Vzz_1e21_V_per_m2": -11.2, "asymmetry": 0.89, "isotope": "17O", "quadrupole_coupling_size_MHz": 6.92, "highest_NQR_line_MHz": 1.86}, "O6": {"Vzz_1e21_V_per_m2": 25.9, "asymmetry": 0.31, "isotope": "17O", "quadrupole_coupling_size_MHz": 16.0, "highest_NQR_line_MHz": 4.72}, "O7": {"Vzz_1e21_V_per_m2": -14.3, "asymmetry": 0.08, "isotope": "17O", "quadrupole_coupling_size_MHz": 8.85, "highest_NQR_line_MHz": 2.65}}}, "structure": {"cell": {"a": 7.36, "b": 9.43, "c": 10.712, "alpha": 112.15, "beta": 92.29, "gamma": 99.98}, "sites": [["N", "2i", 0.2284, 0.9768, 0.2155], ["N", "2i", 0.3347, 0.5254, 0.1337], ["H", "2i", 0.0514, 0.2701, 0.5439], ["H", "2i", 0.063, 0.8458, 0.2989], ["H", "2i", 0.1547, 0.4527, 0.8982], ["H", "2i", 0.215, 0.0064, 0.5355], ["H", "2i", 0.2283, 0.0655, 0.8624], ["H", "2i", 0.2399, 0.2316, 0.981], ["H", "2i", 0.2365, 0.365, 0.2149], ["H", "2i", 0.3847, 0.5379, 0.4473], ["H", "2i", 0.4085, 0.109, 0.1391], ["H", "2i", 0.4117, 0.1142, 0.7115], ["H", "2i", 0.4286, 0.6958, 0.0615], ["H", "2i", 0.4245, 0.7187, 0.6364], ["Co", "1a", 0, 0, 0], ["C", "2i", 0.0273, 0.3709, 0.525], ["C", "2i", 0.0447, 0.6498, 0.6041], ["C", "2i", 0.0743, 0.8087, 0.7181], ["C", "2i", 0.0735, 0.5193, 0.6287], ["C", "2i", 0.1656, 0.5402, 0.7631], ["C", "2i", 0.1756, 0.9458, 0.3239], ["C", "2i", 0.2624, 0.0371, 0.4525], ["C", "2i", 0.3197, 0.4806, 0.2393], ["C", "2i", 0.3729, 0.0952, 0.2314], ["C", "2i", 0.4021, 0.58, 0.3666], ["C", "2i", 0.4065, 0.1655, 0.4739], ["C", "2i", 0.4288, 0.6697, 0.1516], ["C", "2i", 0.4608, 0.1899, 0.3585], ["C", "2i", 0.4851, 0.2288, 0.722], ["C", "2i", 0.4957, 0.2709, 0.6097], ["O", "2i", 0.0045, 0.1889, 0.1785], ["O", "2i", 0.0823, 0.4379, 0.8101], ["O", "2i", 0.1385, 0.8908, 0.0953], ["O", "2i", 0.1657, 0.9239, 0.7014], ["O", "2i", 0.2459, 0.1218, 0.9621], ["O", "2i", 0.2586, 0.4254, 0.0131], ["O", "2i", 0.306, 0.6383, 0.8185]], "relaxed_in": "r²SCAN+rVV10", "starting_structure": "a measured one from the Crystallography Open Database"}, "ground_state": {"method": "r²SCAN+rVV10", "program": "dft", "energy_above_hull_meV_per_atom": 290, "magnetic_order": "ferromagnetic", "kind_of_order_is_decided_in_this_method": false}, "notes_on_the_results": {"notes": ["By Löwdin's projections, Co's d orbitals hold 7.26 electrons, and dxy + dx²−y² − (dxz + dyz)/2 − dz² is −0.48, with z along the axis of Vzz. These counts move charge from anions to cations, so they compare only between sites with like neighbours, and to about 0.03 electron. A positive imbalance makes Vzz more positive, but uneven p orbitals, which aren't counted, often outweigh it.", "Where the asymmetry is near 1, Vzz's sign and axis say little.", "The remaining notes are on the crystal's structure and ground state.", "The magnetic order is undecided, since the lowest states are too close to rank with confidence. The spins lie 7.4 Å or more apart and hardly couple, so they would be paramagnetic at all but the lowest temperatures."]}, "run_times": {"this_property": ["r²SCAN+rVV10 single point with electric field gradients (73 atoms, 80 k-points, spin-polarised): 3.7 min on 16 vCPUs (AMD EPYC).", "r²SCAN+rVV10 single point (73 atoms, 80 k-points, spin-polarised): 4.8 min on 16 vCPUs (AMD EPYC).", "Together these used 2.3 vCPU-hours."]}}